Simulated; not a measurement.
{"formula": "FeIn2Te4", "space_group": "I-42m", "property": "refractive index and optical absorption", "method": {"name": "r²SCAN+rVV10 by independent particles, moved to HSE06's gap, without excitons, local fields, phonons or spin–orbit coupling", "program": "dft", "known_error": "We have no test on magnets, and in our tests on 54 other crystals with direct gaps over 1.2 eV, it missed the refractive index measured below the gap by 3% on average."}, "notes": ["HSE06 can open a false gap in a magnetic chalcogenide, pnictide or intermetallic compound of V, Cr, Fe, Co or Ni that is really a metal, or make a real gap far too wide: in one of our tests three times the measured one.", "The onsets share the error of HSE06's gap. In our tests on 44 magnetic insulators of 3d metals, HSE06 missed the measured gap, mostly an edge of absorption, by 0.7 eV on average, and was usually too wide.", "The remaining notes are on the crystal's structure and ground state.", "Without a U, the gap in r²SCAN+rVV10 of a compound with moments on an open d shell can be several times too narrow.", "r²SCAN+rVV10 can choose the wrong magnetic order, or give one to a crystal that really has none."], "caution": "Some of these results are doubtful; see the notes after them.", "structure": {"cell": {"a": 6.184, "c": 12.342}, "sites": [["Fe", "2a", 0, 0, 0], ["In", "4d", 0, 0.5, 0.25], ["Te", "8i", 0.2398, 0.2398, 0.3924]], "relaxed_in": "r²SCAN+rVV10", "starting_structure": "a calculated one from the Alexandria database"}, "values": {"refractive_index_at_long_wavelengths": 2.9, "electronic_permittivity": 8.4, "refractive_index_at_589_nm": 3.62, "refractive_index_at_589_nm_by_polarisation": {"across c": 3.57, "along c": 3.72}, "birefringence_at_long_wavelengths": 0.089, "birefringence_at_589_nm": 0.179, "abbe_number": null, "onset_of_direct_absorption_at_1_per_μm_eV": 1.66, "onset_above_band_gap_eV": 0.17, "onset_of_direct_absorption_at_10_per_μm_eV": 2.12, "direct_absorption_at_589_nm_per_μm": 8.3, "efficiency_of_an_ideal_solar_cell_0.5_μm_thick_by_direct_absorption_percent": 26.9}, "ground_state": {"method": "r²SCAN+rVV10", "program": "dft", "energy_above_hull_meV_per_atom": 28, "magnetic_order": "antiferromagnetic"}, "notes_on_the_results": {"notes": ["Every transition is moved up by 0.86 eV, which makes the least direct gap 1.49 eV, as in HSE06. That is also its band gap, to within 0.02 eV.", "The transition across r²SCAN+rVV10's least direct gap is weak: its Kane energy 2|p|²/m is 0.07 eV, as a mean over polarisations (0.11 across c and 0.00 along c). The first transition at that point whose mean Kane energy is 1 eV or more lies 0.43 eV higher.", "Some polarisation reaches 1 per μm at 1.56 eV, and at 1.83 eV all of them do, a spread of 0.27 eV. By axis, it is first reached at 1.59 eV across c and 1.75 eV along c.", "Up to 8 eV, the mean ε₂, smoothed by 0.1 eV, has a peak of 11 at 5.4 eV.", "Light of 589 nm lies above the direct gap, so the index there is the real part of a complex one, which we haven't tested and which can change fast with the wavelength. The mean index rises by 0.4261 from 656 to 486 nm, for an Abbe number of 6.2, which doesn't count, since the crystal absorbs at or near those wavelengths.", "Sunlight (AM1.5G) offers 29.6 mA/cm² above the band gap of 1.48 eV, of which a film 500 nm thick on a mirror, with no reflection at its front, absorbs 24.8. With only the radiative loss of a perfect absorber with that gap, a film's efficiency would be 26.9%. That is as uncertain as the absorption near the edge.", "The shift exceeds the gap that it corrects, so the strength of the absorption near the edge is uncertain. Where that absorption is strong, the index is uncertain too, even at long wavelengths. In a magnet one shift for all transitions is crude, and those within an ion's own shell, which colour many such crystals, are missing. If p, d or f levels of Te form a band edge, spin–orbit coupling mixes them, which can brighten a weak or forbidden transition, though not one that parity forbids, and can shrink the spread between polarisations.", "The order of its spins splits polarisations that the given structure makes alike, so the spread of the onsets is unsure, and the birefringence may owe something to that order."]}, "run_times": {"this_property": ["HSE06 single point with band energies (14 atoms, 25 k-points, bands at 5 k-points, spin-polarised): 93 s on 16 vCPUs (AMD EPYC).", "r²SCAN+rVV10 single point with independent-particle optics (14 atoms, 108 k-points, 197 bands, k·p interpolation between the k-points, spin-polarised): 2.5 min on 16 vCPUs (AMD EPYC).", "r²SCAN+rVV10 single point with independent-particle optics (14 atoms, 108 k-points, 1 k-point for the optics, 34 empty bands, spin-polarised): 90 s on 16 vCPUs (AMD EPYC).", "Together these used 90 vCPU-minutes."]}}